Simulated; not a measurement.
{"material": "Sc on AlN(000-1)", "family": "contacts to nitride semiconductors", "design": {"semiconductor": "AlN", "face": "(000-1)", "contact": "Sc"}, "name": "Sc on AlN(000-1)", "semiconductor": "AlN", "semiconductor_face": "(000-1)", "contact": "Sc", "contact_structure": "hcp", "contact_space_group": "P6_3/mmc", "spin": "none, so any magnetic order is left out", "terminating_element": null, "segregated_element": null, "method": "Periodic cells of alternating semiconductor and contact, each with two interfaces and its own orientation of the contact, which takes the strain. The learned potential PET-MAD chose each cell's endings and arrangement. Our DFT code then relaxed all but the semiconductor's middle in r²SCAN (PAW, 480 eV). A barrier joins r²SCAN's Fermi level to the bulk's HSE06 band edges through the electrostatic potential in that middle, with spin–orbit coupling in the valence edge. It is the named face's, and the interface energy is the mean of that face's and the opposite one's. The interface energy is against the bulk semiconductor and the strained contact, whose strain energy is the learned potential's, at the chemical potentials given, which are in the middle of any range that is left free, and against the pure element for any added atoms. That with no reservoir has each cell at the potentials that favour it least, of those that the two crystals allow. A relaxation has settled once its forces are under 0.12 eV/Å and the next step promises under 0.03 eV, or once they are under 0.35 eV/Å and two steps have gained under 0.03 eV.", "check_against_measurements": {"summary": "This method failed its comparison with measurements on such contacts. Against published electron barriers of 13 contacts on GaN and AlN, it was 1.16 eV off (root mean square), though studies of n-type and p-type layers differ by more than that among themselves. Within one study, the difference between two contacts was 1.00 eV off, which is worse than the 0.42 eV of predicting none. AlGaN₂, BN, most compounds and interface energies are unchecked. That comparison came before the search was made to favour stoichiometric faces, and a rerun of most of its cases was still worse than predicting none. The calculated gaps of GaN and AlN are 3.15 and 5.61 eV, against a measured 3.43 (Liu et al., MRS Proceedings) and 6.02 (Physical Review B 82, 075208, 2010). So these values are this method's, and aren't known to be a real contact's.", "properties": {}}, "notes": ["on this polar face the barrier is rough, as the potential's slope in the semiconductor's middle is followed in a straight line to the face", "every interface is clean and at 0 K; the search lets the outer 3 to 4 Å of each crystal mix, which for a reactive metal can take up most or all of the contact, as that may be only 11 Å thick", "the search is short and can miss the lowest arrangement, and the barriers have no image lowering or band bending", "the k-mesh is shifted to leave out the zone's centre, so states at a band's very edge aren't sampled; a negative barrier means that the Fermi level lies in the band, and its size is rough", "VASP supplied the band edges' small steps from the k-mesh to the true extrema, and the spin–orbit shift", "in choosing the cells, any more or less N than a stoichiometric face has was priced at whichever end of the semiconductor's range of chemical potentials favours it least", "the search could add or remove outer atoms, so the element that meets the contact needn't be the one that usually ends this face"], "caution": "Some of these results are doubtful; see the notes after them.", "electron_barrier_eV": 0.87, "hole_barrier_eV": 4.74, "hse06_band_gap_eV": 5.61, "interface_energy_J_per_m2": -0.84, "interface_energy_with_no_reservoir_J_per_m2": 0.47, "values_are": "means over the cells", "cells_without_a_result": 0, "barrier_standard_error_eV": 0.16, "barrier_standard_error_is": "from the 0.27 eV by which such a contact's cells usually scatter", "chemical_potentials_against_the_elements_eV": {"Al": -1.63, "N": -1.63, "Sc": 0.0}, "cells": [{"contact_face": "(10-10)", "contact_strains_percent": [3.7, -6.7], "area_angstrom2": 33.4, "formula": "Al34N36Sc18", "electron_barrier_eV": 0.98, "hole_barrier_eV": 4.63, "interface_energy_J_per_m2": -0.2, "rough_electron_barrier_at_the_opposite_face_eV": 3.25, "k_mesh": [6, 6, 1], "largest_force_eV_per_angstrom": 0.024, "relaxation_settled": true, "thickest_mixed_layer_angstrom": 0.0, "contact_atoms": 18, "contact_atoms_over_3.6_angstrom_from_the_semiconductors": 10, "structure_from_the_learned_potential": {"lattice_angstrom": [[6.212, 0.0, 0.0], [3.106, 5.38, 0.0], [-1.8, -1.04, 33.744]], "species": ["Sc", "Sc", "Sc", "Sc", "Sc", "Sc", "Al", "Al", "N", "N", "N", "N", "Al", "Al", "Al", "Al", "N", "N", "N", "N", "Al", "Al", "Al", "Al", "N", "N", "N", "N", "Al", "Al", "Al", "Al", "N", "N", "N", "N", "Al", "Al", "Al", "Al", "N", "N", "N", "N", "Al", "Al", "Al", "Al", "N", "N", "N", "N", "Al", "Al", "Al", "Al", "N", "N", "N", "N", "Al", "Al", "Al", "Al", "N", "N", "N", "N", "Al", "Al", "Al", "Al", "N", "N", "N", "N", "Sc", "Sc", "Sc", "Sc", "Sc", "Sc", "Sc", "Sc", "Sc", "Sc", "Sc", "Sc"], "cartesian_positions_angstrom": [[3.414, 3.759, -13.734], [4.967, 1.069, -13.734], [1.86, 1.071, -12.849], [6.519, 3.761, -12.849], [4.606, 2.662, -10.538], [9.265, 5.351, -10.538], [3.132, 0.015, -10.23], [1.579, 2.704, -10.23], [6.258, 3.612, -9.722], [1.599, 0.922, -9.722], [3.072, 3.57, -9.604], [4.625, 0.88, -9.604], [6.208, 3.584, -7.77], [1.549, 0.894, -7.77], [3.111, 3.59, -7.733], [4.664, 0.9, -7.733], [6.204, 5.374, -7.187], [7.757, 2.684, -7.187], [0.009, 0.005, -7.167], [4.668, 2.694, -7.167], [0.004, 0.002, -5.261], [7.762, 2.687, -5.27], [6.209, 5.377, -5.27], [4.663, 2.691, -5.261], [4.657, 0.895, -4.689], [6.214, 3.587, -4.684], [1.555, 0.897, -4.684], [3.104, 3.584, -4.689], [4.659, 0.897, -2.781], [6.212, 3.586, -2.781], [1.553, 0.897, -2.781], [3.106, 3.586, -2.781], [0.0, 0.0, -2.193], [7.765, 2.69, -2.193], [6.212, 5.38, -2.193], [4.659, 2.69, -2.193], [0.0, 0.0, -0.294], [7.765, 2.69, -0.294], [6.212, 5.38, -0.294], [4.659, 2.69, -0.294], [4.659, 0.897, 0.294], [6.212, 3.586, 0.294], [1.553, 0.897, 0.294], [3.106, 3.586, 0.294], [4.659, 0.897, 2.193], [6.212, 3.586, 2.193], [1.553, 0.897, 2.193], [3.106, 3.586, 2.193], [0.0, 0.0, 2.781], [7.765, 2.69, 2.781], [6.212, 5.38, 2.781], [4.659, 2.69, 2.781], [0.0, 0.0, 4.662], [7.766, 2.69, 4.662], [6.213, 5.38, 4.662], [4.659, 2.69, 4.662], [4.658, 0.896, 5.294], [6.212, 3.586, 5.292], [1.553, 0.896, 5.292], [3.106, 3.586, 5.294], [6.211, 3.587, 7.157], [1.552, 0.897, 7.157], [3.105, 3.587, 7.161], [4.658, 0.897, 7.161], [6.212, 0.001, 7.802], [6.21, 5.379, 7.802], [7.763, 2.689, 7.802], [4.659, 2.69, 7.802], [7.756, 2.687, 9.655], [0.008, 0.007, 9.657], [6.203, 5.377, 9.655], [4.667, 2.697, 9.657], [3.105, 3.588, 10.37], [4.658, 0.898, 10.37], [1.552, 0.899, 10.382], [6.211, 3.588, 10.382], [7.773, 4.485, 12.026], [3.114, 1.795, 12.026], [6.197, 1.782, 12.124], [4.644, 4.472, 12.124], [7.767, 2.686, 14.488], [6.214, 5.376, 14.489], [3.115, 5.377, 15.009], [4.668, 2.687, 15.009], [7.063, 4.072, 17.182], [2.404, 1.382, 17.182], [5.506, 1.378, 18.039], [3.954, 4.068, 18.039]]}, "structure_relaxed_in_r2scan": {"lattice_angstrom": [[6.212, 0.0, 0.0], [3.106, 5.38, 0.0], [-1.74, -1.005, 33.664]], "species": ["Sc", "Sc", "Sc", "Sc", "Sc", "Sc", "Al", "Al", "N", "N", "N", "N", "Al", "Al", "Al", "Al", "N", "N", "N", "N", "Al", "Al", "Al", "Al", "N", "N", "N", "N", "Al", "Al", "Al", "Al", "N", "N", "N", "N", "Al", "Al", "Al", "Al", "N", "N", "N", "N", "Al", "Al", "Al", "Al", "N", "N", "N", "N", "Al", "Al", "Al", "Al", "N", "N", "N", "N", "Al", "Al", "Al", "Al", "N", "N", "N", "N", "Al", "Al", "Al", "Al", "N", "N", "N", "N", "Sc", "Sc", "Sc", "Sc", "Sc", "Sc", "Sc", "Sc", "Sc", "Sc", "Sc", "Sc"], "cartesian_positions_angstrom": [[3.394, 3.752, -13.677], [4.947, 1.062, -13.677], [1.848, 1.066, -12.831], [6.507, 3.756, -12.831], [4.592, 2.651, -10.546], [9.251, 5.341, -10.546], [3.122, 0.009, -10.267], [1.569, 2.699, -10.267], [6.254, 3.611, -9.715], [1.596, 0.921, -9.715], [3.061, 3.56, -9.601], [4.614, 0.87, -9.601], [6.212, 3.587, -7.792], [1.554, 0.897, -7.792], [3.109, 3.588, -7.751], [4.662, 0.898, -7.751], [6.204, 5.375, -7.174], [7.757, 2.685, -7.174], [0.01, 0.006, -7.163], [4.669, 2.696, -7.163], [0.005, 0.003, -5.274], [7.762, 2.688, -5.279], [6.209, 5.378, -5.279], [4.664, 2.693, -5.274], [4.658, 0.896, -4.676], [6.214, 3.588, -4.67], [1.555, 0.898, -4.67], [3.105, 3.586, -4.676], [4.659, 0.897, -2.781], [6.212, 3.586, -2.781], [1.553, 0.897, -2.781], [3.106, 3.586, -2.781], [0.0, 0.0, -2.193], [7.765, 2.69, -2.193], [6.212, 5.38, -2.193], [4.659, 2.69, -2.193], [0.0, 0.0, -0.294], [7.765, 2.69, -0.294], [6.212, 5.38, -0.294], [4.659, 2.69, -0.294], [4.659, 0.897, 0.294], [6.212, 3.586, 0.294], [1.553, 0.897, 0.294], [3.106, 3.586, 0.294], [4.659, 0.897, 2.193], [6.212, 3.586, 2.193], [1.553, 0.897, 2.193], [3.106, 3.586, 2.193], [0.0, 0.0, 2.781], [7.765, 2.69, 2.781], [6.212, 5.38, 2.781], [4.659, 2.69, 2.781], [-0.002, -0.001, 4.674], [7.764, 2.689, 4.674], [6.21, 5.379, 4.674], [4.657, 2.689, 4.674], [4.657, 0.896, 5.279], [6.21, 3.586, 5.277], [1.552, 0.896, 5.277], [3.104, 3.585, 5.279], [6.209, 3.585, 7.168], [1.55, 0.895, 7.168], [3.102, 3.585, 7.172], [4.656, 0.895, 7.172], [6.21, -0.001, 7.768], [6.207, 5.377, 7.772], [7.76, 2.687, 7.772], [4.657, 2.689, 7.768], [7.753, 2.683, 9.66], [0.002, 0.001, 9.655], [6.2, 5.373, 9.66], [4.661, 2.691, 9.655], [3.102, 3.584, 10.301], [4.655, 0.895, 10.301], [1.547, 0.893, 10.317], [6.206, 3.583, 10.317], [7.759, 4.48, 11.988], [3.1, 1.79, 11.988], [6.2, 1.786, 12.086], [4.647, 4.476, 12.086], [7.78, 2.698, 14.452], [6.227, 5.387, 14.452], [3.132, 5.394, 14.952], [4.685, 2.704, 14.952], [7.114, 4.105, 17.151], [2.455, 1.415, 17.151], [5.558, 1.413, 17.959], [4.005, 4.103, 17.959]]}}, {"contact_face": "(0001)", "contact_strains_percent": [-6.7, -6.7], "area_angstrom2": 25.1, "formula": "Al27N30Sc18", "electron_barrier_eV": 0.91, "hole_barrier_eV": 4.69, "interface_energy_J_per_m2": -1.19, "rough_electron_barrier_at_the_opposite_face_eV": 3.69, "k_mesh": [6, 6, 1], "largest_force_eV_per_angstrom": 0.026, "relaxation_settled": true, "thickest_mixed_layer_angstrom": 0.0, "contact_atoms": 18, "contact_atoms_over_3.6_angstrom_from_the_semiconductors": 12, "structure_from_the_learned_potential": {"lattice_angstrom": [[4.659, 2.69, 0.0], [-4.659, 2.69, 0.0], [-1.585, -0.899, 38.983]], "species": ["Sc", "Sc", "Sc", "Sc", "Sc", "Sc", "N", "N", "N", "Al", "Al", "Al", "N", "N", "N", "Al", "Al", "Al", "N", "N", "N", "Al", "Al", "Al", "N", "N", "N", "Al", "Al", "Al", "N", "N", "N", "Al", "Al", "Al", "N", "N", "N", "Al", "Al", "Al", "N", "N", "N", "Al", "Al", "Al", "N", "N", "N", "Al", "Al", "Al", "N", "N", "N", "Al", "Al", "Al", "N", "N", "N", "Sc", "Sc", "Sc", "Sc", "Sc", "Sc", "Sc", "Sc", "Sc", "Sc", "Sc", "Sc"], "cartesian_positions_angstrom": [[-4.641, 2.685, -16.127], [1.571, 2.685, -16.127], [-1.535, 2.685, -16.127], [-0.003, 3.589, -13.025], [1.55, 0.899, -13.025], [-1.556, 0.899, -13.025], [-1.555, 2.692, -12.148], [-0.002, 0.002, -12.148], [1.551, 2.692, -12.148], [1.553, 2.69, -10.258], [0.0, 0.0, -10.258], [-1.553, 2.69, -10.258], [1.552, 0.896, -9.666], [-0.001, 3.586, -9.666], [-1.554, 0.896, -9.666], [-1.553, 0.897, -7.761], [-0.0, 3.586, -7.761], [1.553, 0.896, -7.761], [-0.001, -0.0, -7.174], [-1.553, 2.69, -7.174], [1.553, 2.689, -7.174], [-1.553, 2.689, -5.27], [0.001, -0.0, -5.27], [1.554, 2.69, -5.27], [1.553, 0.896, -4.682], [-1.553, 0.896, -4.682], [-0.0, 3.586, -4.682], [1.553, 0.897, -2.781], [-1.553, 0.897, -2.781], [0.0, 3.586, -2.781], [-1.553, 2.69, -2.193], [0.0, 0.0, -2.193], [1.553, 2.69, -2.193], [-1.553, 2.69, -0.294], [0.0, 0.0, -0.294], [1.553, 2.69, -0.294], [1.553, 0.897, 0.294], [-1.553, 0.897, 0.294], [0.0, 3.586, 0.294], [1.553, 0.897, 2.193], [-1.553, 0.897, 2.193], [0.0, 3.586, 2.193], [-1.553, 2.69, 2.781], [0.0, 0.0, 2.781], [1.553, 2.69, 2.781], [-1.552, 2.69, 4.66], [0.001, 0.0, 4.66], [1.554, 2.69, 4.66], [1.553, 0.896, 5.292], [-1.553, 0.896, 5.292], [-0.0, 3.586, 5.292], [-0.001, 3.587, 7.157], [-3.106, 3.587, 7.157], [3.105, 3.586, 7.157], [-1.553, 2.689, 7.801], [-0.0, 5.38, 7.801], [1.552, 2.69, 7.801], [-1.552, 2.692, 9.655], [1.553, 2.692, 9.655], [0.0, 0.002, 9.655], [1.553, 0.899, 10.371], [-0.0, 3.589, 10.371], [-1.553, 0.899, 10.371], [1.552, 4.478, 12.076], [-0.001, 1.788, 12.076], [-1.554, 4.478, 12.076], [1.545, 2.683, 14.708], [-0.008, 5.373, 14.708], [-1.561, 2.683, 14.709], [1.544, 4.476, 17.436], [-1.562, 4.477, 17.436], [-0.009, 1.787, 17.436], [-0.016, 5.373, 20.185], [1.537, 2.683, 20.185], [-1.569, 2.683, 20.185]]}, "structure_relaxed_in_r2scan": {"lattice_angstrom": [[4.659, 2.69, 0.0], [-4.659, 2.69, 0.0], [-1.576, -0.885, 38.871]], "species": ["Sc", "Sc", "Sc", "Sc", "Sc", "Sc", "N", "N", "N", "Al", "Al", "Al", "N", "N", "N", "Al", "Al", "Al", "N", "N", "N", "Al", "Al", "Al", "N", "N", "N", "Al", "Al", "Al", "N", "N", "N", "Al", "Al", "Al", "N", "N", "N", "Al", "Al", "Al", "N", "N", "N", "Al", "Al", "Al", "N", "N", "N", "Al", "Al", "Al", "N", "N", "N", "Al", "Al", "Al", "N", "N", "N", "Sc", "Sc", "Sc", "Sc", "Sc", "Sc", "Sc", "Sc", "Sc", "Sc", "Sc", "Sc"], "cartesian_positions_angstrom": [[-4.647, 2.685, -16.105], [1.565, 2.685, -16.105], [-1.541, 2.685, -16.105], [0.0, 3.586, -13.026], [1.553, 0.896, -13.026], [-1.553, 0.896, -13.026], [-1.553, 2.69, -12.144], [0.0, 0.001, -12.144], [1.553, 2.69, -12.144], [1.553, 2.69, -10.268], [0.0, 0.0, -10.268], [-1.553, 2.69, -10.268], [1.553, 0.897, -9.664], [0.0, 3.587, -9.664], [-1.553, 0.897, -9.664], [-1.553, 0.897, -7.774], [-0.0, 3.587, -7.774], [1.553, 0.897, -7.774], [0.0, 0.0, -7.168], [-1.553, 2.69, -7.168], [1.553, 2.69, -7.168], [-1.553, 2.69, -5.278], [-0.0, 0.0, -5.278], [1.553, 2.69, -5.278], [1.553, 0.897, -4.671], [-1.553, 0.897, -4.671], [0.0, 3.587, -4.671], [1.553, 0.897, -2.781], [-1.553, 0.897, -2.781], [0.0, 3.586, -2.781], [-1.553, 2.69, -2.193], [0.0, 0.0, -2.193], [1.553, 2.69, -2.193], [-1.553, 2.69, -0.294], [0.0, 0.0, -0.294], [1.553, 2.69, -0.294], [1.553, 0.897, 0.294], [-1.553, 0.897, 0.294], [0.0, 3.586, 0.294], [1.553, 0.897, 2.193], [-1.553, 0.897, 2.193], [0.0, 3.586, 2.193], [-1.553, 2.69, 2.781], [0.0, 0.0, 2.781], [1.553, 2.69, 2.781], [-1.553, 2.689, 4.673], [-0.0, -0.001, 4.673], [1.553, 2.689, 4.673], [1.553, 0.896, 5.28], [-1.553, 0.896, 5.28], [-0.0, 3.586, 5.28], [-0.0, 3.585, 7.17], [-3.106, 3.585, 7.17], [3.105, 3.585, 7.17], [-1.553, 2.688, 7.773], [-0.0, 5.378, 7.773], [1.552, 2.688, 7.773], [-1.554, 2.688, 9.659], [1.552, 2.688, 9.659], [-0.001, -0.002, 9.659], [1.552, 0.894, 10.314], [-0.001, 3.584, 10.314], [-1.554, 0.894, 10.314], [1.552, 4.48, 12.032], [-0.001, 1.79, 12.032], [-1.554, 4.48, 12.032], [1.549, 2.699, 14.649], [-0.004, 5.389, 14.649], [-1.557, 2.699, 14.649], [1.546, 4.487, 17.402], [-1.56, 4.487, 17.402], [-0.008, 1.798, 17.402], [-0.011, 5.384, 20.093], [1.542, 2.694, 20.093], [-1.564, 2.694, 20.093]]}}, {"contact_face": "(0001)", "contact_strains_percent": [-6.7, -6.7], "area_angstrom2": 58.5, "formula": "Al63N70Sc42", "electron_barrier_eV": 0.72, "hole_barrier_eV": 4.89, "interface_energy_J_per_m2": -1.13, "rough_electron_barrier_at_the_opposite_face_eV": 3.06, "k_mesh": [4, 4, 1], "largest_force_eV_per_angstrom": 0.045, "relaxation_settled": true, "thickest_mixed_layer_angstrom": 1.3, "contact_atoms": 42, "contact_atoms_over_3.6_angstrom_from_the_semiconductors": 25, "structure_from_the_learned_potential": {"lattice_angstrom": [[6.212, 5.38, 0.0], [-7.765, 2.69, 0.0], [4.19, 1.407, 38.986]], "species": ["Sc", "Sc", "Sc", "Sc", "Sc", "Sc", "Sc", "Sc", "Sc", "Sc", "Sc", "Sc", "Sc", "Sc", "N", "N", "N", "N", "N", "N", "Al", "Al", "Al", "Al", "Al", "Al", "Al", "N", "N", "N", "N", "N", "N", "N", "Al", "Al", "Al", "Al", "Al", "Al", "Al", "N", "N", "N", "N", "N", "N", "N", "Al", "Al", "Al", "Al", "Al", "Al", "Al", "N", "N", "N", "N", "N", "N", "N", "Al", "Al", "Al", "Al", "Al", "Al", "Al", "N", "N", "N", "N", "N", "N", "N", "Al", "Al", "Al", "Al", "Al", "Al", "Al", "N", "N", "N", "N", "N", "N", "N", "Al", "Al", "Al", "Al", "Al", "Al", "Al", "N", "N", "N", "N", "N", "N", "N", "Al", "Al", "Al", "Al", "Al", "Al", "Al", "N", "N", "N", "N", "N", "N", "N", "Al", "Al", "Al", "Al", "Al", "Al", "Al", "N", "N", "N", "N", "N", "N", "N", "Al", "Al", "Al", "Al", "Al", "Al", "Al", "N", "N", "N", "N", "N", "N", "N", "Sc", "Sc", "Sc", "Sc", "Sc", "Sc", "Sc", "N", "Sc", "Sc", "Sc", "Sc", "Sc", "Sc", "Sc", "Sc", "Sc", "Sc", "Sc", "Sc", "Sc", "Sc", "Sc", "Sc", "Sc", "Sc", "Sc", "Sc", "Sc"], "cartesian_positions_angstrom": [[1.571, 6.289, -16.212], [1.158, 3.202, -16.124], [-7.112, 2.805, -16.126], [-1.766, 2.094, -16.128], [-1.31, 5.112, -16.077], [4.026, 4.379, -16.076], [-4.222, 3.992, -16.071], [1.55, 6.276, -13.04], [0.007, 3.588, -13.02], [-6.218, 3.581, -13.021], [-1.558, 0.905, -13.02], [-1.592, 6.274, -12.974], [-3.091, 3.617, -12.978], [3.129, 3.554, -12.97], [-4.641, 2.706, -12.141], [-0.025, 5.389, -12.14], [3.108, 5.355, -12.142], [-1.558, 2.719, -12.129], [6.187, 5.361, -12.127], [1.581, 2.679, -12.127], [-3.106, 5.38, -10.244], [-4.663, 2.688, -10.257], [0.003, 5.377, -10.256], [3.106, 5.384, -10.257], [-1.547, 2.693, -10.245], [-0.005, 0.003, -10.244], [1.554, 2.684, -10.244], [-3.108, 3.591, -9.669], [3.112, 3.584, -9.668], [-1.558, 6.272, -9.668], [1.552, 6.276, -9.667], [-1.557, 0.899, -9.662], [0.004, 3.587, -9.662], [-6.213, 3.582, -9.662], [1.553, 6.276, -7.758], [-3.107, 3.587, -7.75], [0.001, 3.587, -7.754], [-1.553, 6.275, -7.749], [-1.555, 0.897, -7.754], [3.107, 3.587, -7.749], [-6.212, 3.585, -7.754], [-4.658, 2.688, -7.175], [1.554, 2.689, -7.176], [6.211, 5.378, -7.176], [0.0, 5.38, -7.175], [-1.554, 2.69, -7.176], [3.105, 5.379, -7.175], [-3.106, 5.379, -7.174], [-4.658, 2.689, -5.267], [-3.105, 5.379, -5.264], [-1.552, 2.69, -5.267], [0.001, 5.38, -5.267], [0.0, -0.0, -5.267], [1.554, 2.689, -5.267], [3.106, 5.379, -5.267], [-6.212, 3.586, -4.685], [3.106, 3.586, -4.684], [-3.106, 3.585, -4.684], [-1.553, 6.276, -4.684], [-1.553, 0.896, -4.685], [0.0, 3.586, -4.685], [1.553, 6.275, -4.684], [-6.212, 3.586, -2.781], [3.106, 3.586, -2.781], [-3.106, 3.586, -2.781], [-1.553, 6.276, -2.781], [-1.553, 0.897, -2.781], [0.0, 3.586, -2.781], [1.553, 6.276, -2.781], [-4.659, 2.69, -2.193], [-3.106, 5.38, -2.193], [-1.553, 2.69, -2.193], [0.0, 5.38, -2.193], [0.0, 0.0, -2.193], [1.553, 2.69, -2.193], [3.106, 5.38, -2.193], [-4.659, 2.69, -0.294], [-3.106, 5.38, -0.294], [-1.553, 2.69, -0.294], [0.0, 5.38, -0.294], [0.0, 0.0, -0.294], [1.553, 2.69, -0.294], [3.106, 5.38, -0.294], [-6.212, 3.586, 0.294], [3.106, 3.586, 0.294], [-3.106, 3.586, 0.294], [-1.553, 6.276, 0.294], [-1.553, 0.897, 0.294], [0.0, 3.586, 0.294], [1.553, 6.276, 0.294], [-6.212, 3.586, 2.193], [3.106, 3.586, 2.193], [-3.106, 3.586, 2.193], [-1.553, 6.276, 2.193], [-1.553, 0.897, 2.193], [0.0, 3.586, 2.193], [1.553, 6.276, 2.193], [-4.659, 2.69, 2.781], [-3.106, 5.38, 2.781], [-1.553, 2.69, 2.781], [0.0, 5.38, 2.781], [0.0, 0.0, 2.781], [1.553, 2.69, 2.781], [3.106, 5.38, 2.781], [-4.658, 2.691, 4.659], [-3.106, 5.38, 4.659], [-1.553, 2.69, 4.66], [0.001, 5.38, 4.66], [0.001, 0.001, 4.66], [1.554, 2.689, 4.659], [3.107, 5.379, 4.66], [-6.211, 3.586, 5.295], [3.106, 3.585, 5.295], [-3.107, 3.587, 5.295], [-1.555, 6.276, 5.291], [-1.553, 0.896, 5.293], [0.001, 3.585, 5.291], [1.554, 6.278, 5.291], [-1.557, 6.277, 7.155], [0.001, 3.584, 7.155], [1.554, 6.28, 7.155], [-1.554, 0.897, 7.158], [3.104, 3.584, 7.161], [-3.109, 3.589, 7.161], [-6.21, 3.588, 7.161], [-0.0, 5.38, 7.787], [-1.554, 2.692, 7.8], [-7.763, 2.69, 7.8], [3.104, 5.378, 7.8], [1.553, 2.69, 7.813], [-4.659, 2.69, 7.813], [-3.107, 5.38, 7.813], [0.001, 5.382, 9.629], [-1.556, 2.696, 9.647], [3.106, 5.378, 9.648], [0.005, 0.004, 9.648], [-4.662, 2.697, 9.669], [1.56, 2.694, 9.669], [-3.107, 5.377, 9.669], [-1.553, 0.9, 10.356], [-1.545, 6.272, 10.378], [1.544, 6.274, 10.378], [0.001, 3.598, 10.378], [-3.107, 3.586, 10.405], [3.109, 3.589, 10.404], [-6.213, 3.592, 10.406], [-0.023, 1.781, 12.027], [-3.088, 1.774, 12.029], [-0.083, 7.132, 12.038], [4.662, 4.506, 12.033], [1.563, 4.57, 12.04], [-1.48, 4.426, 12.04], [-4.658, 4.477, 12.089], [-0.002, 5.376, 13.291], [0.577, 3.716, 14.658], [1.146, 6.716, 14.662], [-1.734, 5.706, 14.66], [0.222, 0.62, 14.754], [-2.21, 2.573, 14.756], [3.526, 4.875, 14.758], [-4.66, 4.487, 14.943], [-0.007, 5.393, 17.499], [2.41, 3.478, 17.461], [-3.332, 1.173, 17.451], [-2.871, 4.252, 17.463], [5.305, 4.618, 17.446], [-0.443, 2.306, 17.447], [-5.77, 3.06, 17.468], [1.104, 6.792, 20.231], [3.549, 4.877, 20.197], [-2.235, 2.561, 20.193], [-1.788, 5.634, 20.208], [0.222, 0.636, 20.193], [0.652, 3.728, 20.2], [-4.677, 4.495, 20.202]]}, "structure_relaxed_in_r2scan": {"lattice_angstrom": [[6.212, 5.38, 0.0], [-7.765, 2.69, 0.0], [4.188, 1.412, 38.853]], "species": ["Sc", "Sc", "Sc", "Sc", "Sc", "Sc", "Sc", "Sc", "Sc", "Sc", "Sc", "Sc", "Sc", "Sc", "N", "N", "N", "N", "N", "N", "Al", "Al", "Al", "Al", "Al", "Al", "Al", "N", "N", "N", "N", "N", "N", "N", "Al", "Al", "Al", "Al", "Al", "Al", "Al", "N", "N", "N", "N", "N", "N", "N", "Al", "Al", "Al", "Al", "Al", "Al", "Al", "N", "N", "N", "N", "N", "N", "N", "Al", "Al", "Al", "Al", "Al", "Al", "Al", "N", "N", "N", "N", "N", "N", "N", "Al", "Al", "Al", "Al", "Al", "Al", "Al", "N", "N", "N", "N", "N", "N", "N", "Al", "Al", "Al", "Al", "Al", "Al", "Al", "N", "N", "N", "N", "N", "N", "N", "Al", "Al", "Al", "Al", "Al", "Al", "Al", "N", "N", "N", "N", "N", "N", "N", "Al", "Al", "Al", "Al", "Al", "Al", "Al", "N", "N", "N", "N", "N", "N", "N", "Al", "Al", "Al", "Al", "Al", "Al", "Al", "N", "N", "N", "N", "N", "N", "N", "Sc", "Sc", "Sc", "Sc", "Sc", "Sc", "Sc", "N", "Sc", "Sc", "Sc", "Sc", "Sc", "Sc", "Sc", "Sc", "Sc", "Sc", "Sc", "Sc", "Sc", "Sc", "Sc", "Sc", "Sc", "Sc", "Sc", "Sc", "Sc"], "cartesian_positions_angstrom": [[1.562, 6.3, -16.133], [1.17, 3.196, -16.098], [-7.14, 2.813, -16.101], [-1.759, 2.131, -16.1], [-1.309, 5.122, -16.038], [4.018, 4.394, -16.046], [-4.222, 3.995, -16.047], [1.552, 6.275, -13.032], [0.018, 3.588, -13.05], [-6.218, 3.569, -13.053], [-1.564, 0.911, -13.057], [-1.58, 6.266, -12.989], [-3.098, 3.613, -12.987], [3.129, 3.564, -12.981], [-4.647, 2.714, -12.131], [-0.028, 5.378, -12.13], [3.12, 5.356, -12.133], [-1.559, 2.719, -12.137], [6.184, 5.358, -12.14], [1.584, 2.676, -12.136], [-3.105, 5.379, -10.272], [-4.663, 2.689, -10.267], [0.002, 5.376, -10.266], [3.108, 5.383, -10.268], [-1.548, 2.69, -10.268], [-0.004, 0.003, -10.27], [1.551, 2.684, -10.267], [-3.105, 3.59, -9.669], [3.109, 3.583, -9.67], [-1.557, 6.275, -9.668], [1.553, 6.276, -9.662], [-1.554, 0.899, -9.66], [0.003, 3.584, -9.66], [-6.215, 3.583, -9.66], [1.553, 6.276, -7.773], [-3.106, 3.588, -7.77], [0.001, 3.586, -7.772], [-1.555, 6.276, -7.77], [-1.553, 0.897, -7.772], [3.107, 3.585, -7.771], [-6.213, 3.585, -7.772], [-4.658, 2.69, -7.169], [1.554, 2.689, -7.168], [6.211, 5.378, -7.167], [-0.001, 5.38, -7.169], [-1.554, 2.691, -7.168], [3.106, 5.378, -7.169], [-3.106, 5.379, -7.168], [-4.659, 2.69, -5.277], [-3.106, 5.379, -5.275], [-1.553, 2.69, -5.276], [-0.0, 5.38, -5.277], [-0.0, -0.0, -5.276], [1.553, 2.69, -5.276], [3.106, 5.379, -5.277], [-6.212, 3.586, -4.673], [3.106, 3.586, -4.672], [-3.106, 3.586, -4.672], [-1.553, 6.276, -4.672], [-1.553, 0.896, -4.673], [0.0, 3.586, -4.673], [1.553, 6.276, -4.673], [-6.212, 3.586, -2.781], [3.106, 3.586, -2.781], [-3.106, 3.586, -2.781], [-1.553, 6.276, -2.781], [-1.553, 0.897, -2.781], [0.0, 3.586, -2.781], [1.553, 6.276, -2.781], [-4.659, 2.69, -2.193], [-3.106, 5.38, -2.193], [-1.553, 2.69, -2.193], [0.0, 5.38, -2.193], [0.0, 0.0, -2.193], [1.553, 2.69, -2.193], [3.106, 5.38, -2.193], [-4.659, 2.69, -0.294], [-3.106, 5.38, -0.294], [-1.553, 2.69, -0.294], [0.0, 5.38, -0.294], [0.0, 0.0, -0.294], [1.553, 2.69, -0.294], [3.106, 5.38, -0.294], [-6.212, 3.586, 0.294], [3.106, 3.586, 0.294], [-3.106, 3.586, 0.294], [-1.553, 6.276, 0.294], [-1.553, 0.897, 0.294], [0.0, 3.586, 0.294], [1.553, 6.276, 0.294], [-6.212, 3.586, 2.193], [3.106, 3.586, 2.193], [-3.106, 3.586, 2.193], [-1.553, 6.276, 2.193], [-1.553, 0.897, 2.193], [0.0, 3.586, 2.193], [1.553, 6.276, 2.193], [-4.659, 2.69, 2.781], [-3.106, 5.38, 2.781], [-1.553, 2.69, 2.781], [0.0, 5.38, 2.781], [0.0, 0.0, 2.781], [1.553, 2.69, 2.781], [3.106, 5.38, 2.781], [-4.659, 2.691, 4.673], [-3.107, 5.38, 4.673], [-1.554, 2.689, 4.674], [-0.001, 5.38, 4.675], [-0.001, 0.001, 4.674], [1.553, 2.689, 4.673], [3.107, 5.379, 4.674], [-6.212, 3.586, 5.279], [3.105, 3.586, 5.279], [-3.106, 3.587, 5.279], [-1.556, 6.278, 5.275], [-1.553, 0.897, 5.281], [-0.0, 3.584, 5.275], [1.555, 6.277, 5.274], [-1.557, 6.28, 7.166], [-0.002, 3.583, 7.166], [1.556, 6.278, 7.164], [-1.554, 0.897, 7.176], [3.105, 3.585, 7.172], [-3.107, 3.588, 7.172], [-6.211, 3.587, 7.172], [-0.001, 5.38, 7.744], [-1.556, 2.692, 7.773], [-7.762, 2.691, 7.775], [3.104, 5.377, 7.773], [1.552, 2.69, 7.776], [-4.659, 2.689, 7.773], [-3.107, 5.381, 7.776], [-0.001, 5.381, 9.617], [-1.555, 2.693, 9.662], [3.102, 5.376, 9.661], [0.004, 0.002, 9.665], [-4.665, 2.684, 9.662], [1.55, 2.7, 9.665], [-3.099, 5.376, 9.666], [-1.556, 0.895, 10.297], [-1.538, 6.264, 10.304], [1.533, 6.268, 10.3], [-0.001, 3.608, 10.3], [-3.119, 3.585, 10.324], [3.11, 3.577, 10.331], [-6.203, 3.598, 10.329], [-0.034, 1.766, 12.011], [-3.058, 1.783, 12.004], [-0.098, 7.149, 12.012], [4.657, 4.529, 12.003], [1.579, 4.582, 12.009], [-1.479, 4.414, 12.012], [-4.669, 4.486, 12.005], [0.005, 5.381, 13.274], [0.536, 3.704, 14.621], [1.176, 6.676, 14.63], [-1.719, 5.74, 14.635], [0.228, 0.626, 14.738], [-2.205, 2.546, 14.734], [3.543, 4.874, 14.735], [-4.65, 4.475, 14.874], [0.001, 5.416, 17.482], [2.395, 3.487, 17.419], [-3.318, 1.212, 17.428], [-2.85, 4.285, 17.427], [5.282, 4.642, 17.406], [-0.419, 2.302, 17.429], [-5.751, 3.059, 17.436], [1.118, 6.782, 20.156], [3.567, 4.874, 20.104], [-2.229, 2.55, 20.11], [-1.785, 5.623, 20.11], [0.234, 0.63, 20.096], [0.652, 3.72, 20.105], [-4.675, 4.498, 20.055]]}}], "notes_on_the_results": {"notes": ["in cell 3 one or more of the contact's atoms have at least four N neighbours, as in their nitride, which the mixed layer's thickness can miss; the barrier is that of this reacted interface", "in cells 2 and 3 the two interfaces together hold much more N than the semiconductor's formula gives, as the search could add and remove atoms; a real contact with less N to draw on could have another barrier", "a negative interface energy may mean that the two crystals gain by reacting, or may come from where a free chemical potential was put in its range. The barrier is that of the arrangements found, and another search could give a different one", "the search could add or remove atoms at the chemical potentials given, as if from a reservoir, and the interface energy includes what that gained; had the two crystals been their only source, with pure elements left over, the same cells would give 0.47 J/m², or less if those elements reacted in turn"]}, "run_times": ["structure search with the learned potential PET-MAD, 3 runs (75 to 175 atoms): 382 to 788 s each on 16 vCPUs (AMD EPYC).", "r²SCAN relaxation in our DFT code, 3 runs (75 to 175 atoms): 107 to 216 s each on 16 vCPUs (AMD EPYC, Intel Xeon).", "r²SCAN single point in our DFT code (88 atoms): 248 s on 16 vCPUs (AMD EPYC).", "r²SCAN single point in our DFT code, 2 runs (75 to 175 atoms): 70 to 146 s each on 16 vCPUs (AMD EPYC)."]}